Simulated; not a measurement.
{"formula": "SrVNiAs2", "space_group": "I-4m2", "property": "magnetic moments under pressure", "method": {"name": "r²SCAN, from cells of slightly less and more volume with the shape and atoms relaxed, at 0 K", "program": "dft", "known_error": "In our tests of r²SCAN on three strongly magnetic metals, the net moment's fall with pressure was within 12% of the measured one in two of them, but three times too small in YFe₂, and in 29 crystals whose d ln m/d ln V was 1 or more, another meta-GGA found no magnetic order in half, and typically differed by a factor of two in the rest."}, "notes": ["The remaining notes are on the crystal's structure and ground state.", "r²SCAN can give a metal moments that are too large, or that the real one lacks, and can choose the wrong order."], "values": {"log_moment_slope_with_log_volume": 1.29, "hydrostatic_bulk_modulus_GPa": 68.9}, "structure": {"cell": {"a": 3.971, "c": 12.534}, "sites": [["Sr", "2a", 0, 0, 0], ["V", "2c", 0, 0.5, 0.25], ["Ni", "2d", 0, 0.5, 0.75], ["As", "4e", 0, 0, 0.3593]], "relaxed_in": "r²SCAN", "starting_structure": "a calculated one from the Alexandria database"}, "ground_state": {"method": "r²SCAN", "program": "dft", "energy_above_hull_meV_per_atom": 0, "magnetic_order": "antiferromagnetic"}, "notes_on_the_results": {"notes": ["With 2% less and more volume (steps of 0.02 in ln V), and the shape and atoms relaxed, in the same magnetic order, the pressure changes by +1.44 and −1.32 GPa, which is a bulk modulus of 68.9 GPa. Each 1% of volume changes a by 0.24% and c by 0.52%.", "The integral of the spin density's size, which is 0.48 μB per atom, changes by −2.52% when squeezed and by +2.63% when stretched, so d ln m/d ln V is 1.29."]}, "run_times": {"this_property": ["r²SCAN relaxation in a fixed cell, 5 runs (10 atoms, 486 k-points, spin-polarised): from 17 s (1 step) to 24 s (2 steps) on 16 vCPUs (AMD EPYC), summing to 1.8 min."]}}